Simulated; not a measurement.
{"formula": "KCrSnS4", "space_group": "Pm", "property": "Mössbauer parameters", "of": {"nucleus": "119Sn"}, "method": {"name": "r²SCAN", "program": "dft", "known_error": "In our tests its isomer shifts missed 27 measured ones by 0.12 mm/s on average, and its splittings were typically a quarter off, and too large for tin(II)."}, "notes": ["The parameters are for atoms at rest. Velocities are for the γ ray of 23.87 keV. The splitting has the sign of eQVzz, for the excited level's tabulated quadrupole moment Q of −132 mb (Stone, IAEA, INDC(NDS)-0833, 2021).", "The hyperfine field rests on the calculated magnetic order, leaves out its orbital and dipolar parts, and isn't given as a value. At Sb in Pd₂MnSb it was 15% too large (Phys. Rev. C 13, OSTI 7362589).", "The isomer shift is against CaSnO₃ or SnO₂, from the density at the nucleus by a straight line that is fitted to the measured shifts of 27 sites. How well it ranks similar crystals hasn't been tested.", "Spin–orbit coupling is left out, which can move the gradients at and beside Sn. In our tests it moved some heavy elements' by next to nothing, and Bi's in Bi₂Se₃ by over half.", "The gradients are those of the magnetic state, whose order, uneven filling of the orbitals or slight distortion can give a site a gradient or an asymmetry that the structure's symmetry forbids.", "The remaining notes are on the crystal's structure and ground state.", "r²SCAN can choose the wrong magnetic order, or give one to a crystal that really has none."], "caution": "The crystal's structure or ground state is in some doubt; see the notes after the results.", "structure": {"cell": {"a": 6.221, "b": 3.659, "c": 7.88, "beta": 105.92}, "sites": [["K", "1a", 0, 0, 0], ["Cr", "1a", 0.14, 0, 0.5072], ["Sn", "1b", 0.64, 0.5, 0.5019], ["S", "1a", 0.5266, 0, 0.6893], ["S", "1a", 0.7568, 0, 0.3177], ["S", "1b", 0.0482, 0.5, 0.682], ["S", "1b", 0.2303, 0.5, 0.3305]], "relaxed_in": "r²SCAN", "starting_structure": "a calculated one from the Materials Project"}, "values": {"sites": {"Sn": {"isomer_shift_mm_per_s": 1.16, "quadrupole_splitting_mm_per_s": 0.14, "Vzz_1e21_V_per_m2": -1.59, "asymmetry": 0.67, "Vzz_axis": "towards a neighbouring S", "contact_hyperfine_field_T": null}}}, "ground_state": {"method": "r²SCAN", "program": "dft", "energy_above_hull_meV_per_atom": 17, "magnetic_order": "antiferromagnetic"}, "notes_on_the_results": {"notes": ["At Sn the calculation gives a contact hyperfine field of size 0.8 T.", "By Löwdin's projections, Sn's valence shell holds 1.17 s and 1.97 p electrons, of which the p orbital along the axis of Vzz holds 0.66 electrons, and the two across it 0.66 each on average. These counts move charge from anions to cations, so they compare only between sites with like neighbours, and to about 0.03 electron. In our tests an imbalance of under 0.2 electron followed the gradient poorly. In a few test crystals an s electron was worth about +3.6 mm/s of shift, and a p electron −0.4.", "The remaining notes are on the crystal's structure and ground state.", "The crystal lies 17 meV per atom above another structure of this formula, one from our own calculations in space group P2_1/m.", "Without a U, the gap in r²SCAN of a compound with moments on an open d shell can be several times too narrow."]}, "run_times": {"this_property": ["r²SCAN single point with electric field gradients (28 atoms, 60 k-points, spin-polarised): 23 s on 16 vCPUs (AMD EPYC).", "r²SCAN single point (28 atoms, 60 k-points, spin-polarised): 31 s on 16 vCPUs (AMD EPYC).", "Together these used 14 vCPU-minutes."]}}